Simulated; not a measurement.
{"material": "amorphous SiO₂/largely crystalline HfO₂ with an oxide layer of 75% Sr and 25% Ho", "family": "dipole layers between amorphous silica and largely crystalline hafnia", "design": {"dopant": "Sr", "codopant": "Ho", "share": 25}, "added_cations_1e14_per_cm2": {"Ho": 1.81, "Sr": 5.44}, "method": "Learned potentials made this structure. NEP89 quenched the two films, and PET-MAD relaxed them, and then, with every mass set to 25 u, melted the middle of the stack at 5000 K, held it at 3200 K for 4.5 ps, cooled it to 1400 K in 9 ps and then to 100 K, and relaxed it. r²SCAN in our DFT code at 500 eV (PAW, Γ point, dipole correction) then relaxed it for up to 12 steps, towards 0.12 eV/Å. Atoms tagged 0 stayed where the potentials put them, and those tagged 2 moved as one body. The undoped stacks' and crystalline oxides' values were calculated beforehand in our DFT code, with the same PAW files. A threshold shift is the vacuum step of a blank, which is the same stack with a layer of HfO₂, less this stack's. The learned potential is poor for open 4f shells, so it melted Y in place of Ho, and only the DFT relaxation tells the two apart. There Ho is trivalent, with its 4f electrons held in the core, so their levels are left out of the gap.", "check_against_measurements": "This method missed its check: for six elements, differences between mean shifts were 0.32 V off, where 0.25 was allowed and predicting no change gives 0.44. That supports a large change's direction, and not its size. The other quantities are unchecked. No measured shift was compared for Ho. Measured with Sr alone, in other stacks: the most negative of five caps of unknown dose (Kirsch et al., Applied Physics Letters, 2008), whose shifts were 0.25 to 0.6 V in size (Sivasubramani et al., VLSI Symposium 2007).", "limits": "There is no silicon channel, gate metal or fixed charge, and the layer was put at the interface by hand. The potentials have no explicit long-range electrostatics. PET-MAD's energies favour large dipoles more than r²SCAN's do, so it probably exaggerates differences between layers. The slab's free faces can set its gap. The melt's height is fixed by an assumed volume for each oxide, which the added thickness mostly repeats.", "note": "This is one small glass. Its step scatters from glass to glass by 0.6 to 1.2 V, depending on the layer, so only the mean of many is a prediction. A state's shares are as our DFT code divides it among the atoms, and another division would give other shares.", "caution": "Some of these results are doubtful; see the notes after them.", "zero_of_the_shifts": "The blank only adds HfO₂ to HfO₂, which should shift nothing, yet its vacuum step lies 0.26 ± 0.05 V from that of the stack with no layer, for an unknown cause. So the zero of these shifts is unsure by about that much, and those from the blank were mostly more negative than the measured ones.", "threshold_shift_of_all_cells_V": {"mean": -0.954, "standard_error": 0.081, "cells": 128, "mean_from_the_stack_with_no_layer": -0.689}, "r2SCAN": {"vacuum_step_hafnia_less_silica_eV": -1.031, "slab_gap_eV": 4.04, "highest_filled_state_shares": {"O": 0.95, "Si": 0.0, "Hf": 0.03, "Sr": 0.01, "Ho": 0.0}, "lowest_empty_state_shares": {"O": 0.57, "Si": 0.03, "Hf": 0.33, "Sr": 0.07, "Ho": 0.01}, "threshold_shift_V": -0.649, "largest_force_left_eV_per_angstrom": 0.234, "dopants": {"Ho": {"effective_coordination_number": 4.85, "oxygen_bond_angstrom": 2.199, "share_of_its_oxygens_on_Si": 0.44, "share_of_its_oxygens_on_Hf": 0.44}, "Sr": {"effective_coordination_number": 4.79, "oxygen_bond_angstrom": 2.503, "share_of_its_oxygens_on_Si": 0.48, "share_of_its_oxygens_on_Hf": 0.61}}, "Si_O_Si_bridges": 41, "oxygens_on_one_Si": 14, "O_O_bonds": 0}, "structure_from_the_learned_potentials": {"cell_angstrom": [10.5, 10.5, 29.0], "elements": "O O Si O O Si O Si Si O O O Si O O O O O O O O O O Si O O O O O Si Si O Si Si O O O O Si O O O O Si Si O Si Si Si O O Si Si O Si O O O Si O O O Si O Si O O Si O O O Si O O Hf O O O Hf O Hf O O O O O O Hf O O Hf O O O O O Hf O Hf O Hf O Hf O Hf Hf O Hf Hf Hf O Hf O O Hf O O Hf O Hf O Hf O O O O O O O O Hf Hf O Hf O O O O Hf O Hf O O O Sr Sr Ho O O O O Sr O O Ho Sr O Sr O Sr O", "tags": "10111001000001111011110001100110010111100010001010000010110100100001101012122121121112211211112112221122221222212121212211221221111211122221121211111111111111111", "positions_angstrom": [[6.71, 7.102, 11.217], [4.267, 9.809, 8.673], [3.756, 0.021, 11.975], [6.028, 3.073, 13.04], [2.887, 0.315, 10.578], [1.011, 0.326, 6.626], [6.202, 9.382, 6.752], [6.748, 0.04, 11.495], [4.406, 6.244, 7.094], [1.91, 1.123, 5.524], [3.037, 5.492, 7.485], [6.726, 3.792, 5.065], [10.164, 8.204, 6.513], [1.06, 6.34, 9.803], [7.229, 0.731, 12.881], [2.421, 8.429, 9.917], [8.228, 2.807, 11.631], [7.624, 4.59, 7.483], [5.282, 9.852, 11.642], [10.153, 0.163, 14.065], [3.151, 9.41, 12.932], [3.987, 1.43, 12.735], [8.337, 10.475, 7.743], [10.288, 6.881, 9.054], [7.386, 8.302, 8.791], [2.173, 3.945, 9.273], [7.898, 9.408, 11.141], [5.408, 3.419, 7.346], [9.9, 5.67, 8.048], [2.071, 7.103, 10.792], [9.53, 9.986, 15.392], [10.489, 1.35, 7.331], [3.357, 1.663, 6.051], [2.698, 4.296, 10.759], [8.288, 2.269, 6.411], [1.532, 4.122, 11.824], [4.067, 3.504, 11.17], [5.134, 1.382, 16.115], [7.694, 7.929, 10.331], [9.252, 4.658, 5.561], [2.946, 2.609, 7.332], [0.332, 9.541, 5.9], [10.152, 8.446, 15.298], [2.288, 4.052, 7.66], [7.985, 3.82, 6.093], [8.599, 2.178, 9.047], [7.535, 2.52, 10.2], [4.647, 9.438, 7.132], [2.764, 9.878, 9.241], [0.233, 6.815, 5.878], [1.908, 10.267, 7.85], [6.268, 4.406, 8.336], [8.918, 1.454, 7.649], [4.84, 5.424, 5.728], [3.672, 1.295, 16.913], [10.433, 8.205, 8.127], [1.412, 7.318, 12.24], [6.602, 3.774, 9.764], [7.622, 9.087, 7.406], [9.242, 7.313, 10.271], [4.16, 0.255, 6.279], [5.475, 5.844, 8.303], [7.508, 2.365, 13.057], [4.175, 7.852, 6.885], [10.364, 5.351, 6.516], [8.543, 8.26, 6.353], [1.026, 4.237, 6.659], [4.418, 3.012, 12.712], [3.666, 3.948, 13.757], [4.233, 2.712, 5.135], [6.621, 1.177, 10.354], [5.255, 3.833, 5.75], [5.532, 7.952, 20.29], [6.664, 0.759, 23.875], [6.937, 2.736, 19.683], [6.667, 4.259, 23.885], [1.412, 0.757, 23.876], [0.478, 2.652, 18.248], [2.708, 9.5, 23.506], [2.83, 7.962, 19.694], [6.65, 6.149, 19.808], [9.434, 2.507, 22.116], [7.963, 0.95, 19.868], [0.286, 0.9, 20.174], [2.606, 0.277, 19.712], [9.105, 7.759, 23.928], [6.712, 6.006, 21.923], [9.628, 4.33, 18.601], [0.309, 4.234, 20.347], [6.708, 9.509, 21.918], [4.301, 4.261, 18.496], [1.177, 8.539, 17.643], [5.451, 4.32, 20.276], [8.042, 7.493, 19.644], [6.713, 2.516, 21.921], [8.769, 5.342, 17.154], [1.749, 6.138, 19.905], [1.46, 6.003, 21.923], [2.71, 2.503, 23.509], [6.664, 7.76, 23.877], [7.48, 9.44, 19.953], [8.407, 2.676, 18.1], [7.96, 9.506, 23.502], [4.18, 9.502, 22.116], [0.046, 0.757, 22.402], [7.961, 2.505, 23.506], [5.748, 5.856, 14.988], [7.961, 6.006, 23.508], [2.709, 6.001, 23.511], [0.046, 7.756, 22.402], [3.854, 7.753, 23.933], [4.642, 6.702, 16.215], [3.858, 4.251, 23.935], [2.795, 4.291, 19.848], [5.295, 7.753, 22.406], [0.319, 7.602, 20.347], [4.183, 6.004, 22.123], [9.562, 1.071, 18.521], [1.412, 7.753, 23.878], [0.049, 4.256, 22.406], [3.335, 2.4, 18.123], [4.249, 9.613, 19.508], [9.105, 0.754, 23.927], [9.432, 9.507, 22.11], [5.649, 5.957, 18.034], [3.853, 0.748, 23.929], [1.463, 2.513, 21.922], [0.581, 5.805, 18.347], [3.226, 5.527, 17.3], [7.986, 4.506, 19.839], [6.035, 10.104, 16.41], [5.3, 4.256, 22.41], [2.963, 6.969, 15.041], [1.799, 2.381, 19.75], [4.019, 10.264, 17.562], [4.185, 2.506, 22.122], [1.459, 9.504, 21.919], [9.108, 4.254, 23.929], [5.294, 0.754, 22.403], [7.899, 9.809, 15.674], [1.076, 9.244, 19.473], [1.416, 4.256, 23.884], [5.407, 0.548, 20.286], [9.433, 6.006, 22.119], [7.068, 3.982, 15.994], [9.004, 7.714, 17.423], [2.065, 5.363, 13.481], [9.399, 9.565, 18.992], [9.99, 0.456, 16.638], [3.244, 5.958, 10.997], [5.09, 8.608, 15.625], [5.052, 7.392, 12.832], [8.348, 2.729, 14.348], [6.432, 9.462, 18.246], [1.303, 6.425, 16.427], [2.292, 9.467, 15.185], [5.862, 3.079, 18.069], [10.018, 8.74, 12.598], [2.435, 1.241, 15.92], [0.349, 2.427, 15.07], [0.785, 4.886, 15.066]]}, "structure_after_r2SCAN": {"cell_angstrom": [10.5, 10.5, 29.0], "elements": "O O Si O O Si O Si Si O O O Si O O O O O O O O O O Si O O O O O Si Si O Si Si O O O O Si O O O O Si Si O Si Si Si O O Si Si O Si O O O Si O O O Si O Si O O Si O O O Si O O Hf O O O Hf O Hf O O O O O O Hf O O Hf O O O O O Hf O Hf O Hf O Hf O Hf Hf O Hf Hf Hf O Hf O O Hf O O Hf O Hf O Hf O O O O O O O O Hf Hf O Hf O O O O Hf O Hf O O O Sr Sr Ho O O O O Sr O O Ho Sr O Sr O Sr O", "tags": "10111001000001111011110001100110010111100010001010000010110100100001101012122121121112211211112112221122221222212121212211221221111211122221121211111111111111111", "positions_angstrom": [[6.77, 6.909, 11.061], [4.267, 9.809, 8.673], [3.531, 0.249, 11.94], [6.021, 3.252, 12.915], [2.834, 0.527, 10.444], [1.011, 0.326, 6.626], [6.202, 9.382, 6.752], [6.517, 0.016, 11.52], [4.406, 6.244, 7.094], [1.91, 1.123, 5.524], [3.037, 5.492, 7.485], [6.726, 3.792, 5.065], [10.164, 8.204, 6.513], [1.112, 6.38, 9.73], [6.929, 0.782, 12.897], [2.367, 8.567, 9.966], [8.201, 2.68, 11.602], [7.624, 4.59, 7.483], [4.993, 9.89, 11.7], [9.904, 0.466, 13.7], [2.502, 9.933, 12.819], [3.963, 1.612, 12.682], [8.337, 10.475, 7.743], [10.288, 6.881, 9.054], [7.386, 8.302, 8.791], [2.117, 3.943, 9.256], [7.65, 9.365, 11.199], [5.408, 3.419, 7.346], [9.9, 5.67, 8.048], [2.12, 7.139, 10.709], [9.386, 10.237, 15.027], [10.489, 1.35, 7.331], [3.357, 1.663, 6.051], [2.69, 4.364, 10.702], [8.288, 2.269, 6.411], [1.551, 4.234, 11.795], [4.07, 3.586, 11.066], [5.033, 1.798, 15.762], [7.708, 7.917, 10.332], [9.252, 4.658, 5.561], [2.946, 2.609, 7.332], [0.332, 9.541, 5.9], [10.146, 8.752, 15.033], [2.288, 4.052, 7.66], [7.985, 3.82, 6.093], [8.599, 2.178, 9.047], [7.482, 2.446, 10.176], [4.647, 9.438, 7.132], [2.77, 9.965, 9.218], [0.233, 6.815, 5.878], [1.908, 10.267, 7.85], [6.268, 4.406, 8.336], [8.918, 1.454, 7.649], [4.84, 5.424, 5.728], [3.566, 1.743, 16.561], [10.433, 8.205, 8.127], [1.547, 7.34, 12.18], [6.59, 3.733, 9.748], [7.622, 9.087, 7.406], [9.294, 7.396, 10.271], [4.16, 0.255, 6.279], [5.475, 5.844, 8.303], [7.405, 2.373, 13.012], [4.175, 7.852, 6.885], [10.364, 5.351, 6.516], [8.543, 8.26, 6.353], [1.026, 4.237, 6.659], [4.416, 3.179, 12.624], [3.742, 4.235, 13.615], [4.233, 2.712, 5.135], [6.522, 1.126, 10.327], [5.255, 3.833, 5.75], [5.4, 8.325, 19.9], [6.508, 1.114, 23.49], [6.758, 3.072, 19.307], [6.511, 4.614, 23.5], [1.256, 1.112, 23.491], [0.268, 2.996, 17.78], [2.552, 9.855, 23.122], [2.711, 8.42, 19.414], [6.51, 6.517, 19.457], [9.278, 2.862, 21.731], [7.807, 1.306, 19.49], [0.096, 1.266, 19.778], [2.439, 0.687, 19.362], [8.949, 8.114, 23.543], [6.556, 6.361, 21.539], [9.44, 4.678, 18.189], [0.086, 4.384, 19.939], [6.552, 9.864, 21.533], [4.095, 4.656, 18.236], [1.095, 8.905, 17.375], [5.279, 4.686, 19.924], [7.896, 7.851, 19.287], [6.557, 2.87, 21.537], [8.627, 5.72, 16.728], [1.7, 6.611, 19.457], [1.304, 6.358, 21.539], [2.554, 2.858, 23.124], [6.508, 8.115, 23.492], [7.307, 9.807, 19.579], [8.19, 3.015, 17.701], [7.804, 9.861, 23.117], [4.024, 9.857, 21.731], [-0.11, 1.112, 22.017], [7.805, 2.86, 23.121], [5.514, 6.18, 14.82], [7.805, 6.361, 23.124], [2.553, 6.356, 23.126], [-0.11, 8.111, 22.018], [3.698, 8.108, 23.549], [4.416, 7.096, 16.035], [3.702, 4.606, 23.551], [2.603, 4.662, 19.583], [5.139, 8.108, 22.021], [0.205, 7.975, 19.978], [4.027, 6.358, 21.738], [9.373, 1.42, 18.12], [1.256, 8.108, 23.494], [-0.107, 4.611, 22.021], [3.141, 2.85, 17.74], [4.044, 10.035, 19.173], [8.949, 1.108, 23.542], [9.276, 9.862, 21.725], [5.499, 6.285, 17.702], [3.697, 1.103, 23.544], [1.307, 2.868, 21.537], [0.352, 6.182, 18.073], [2.941, 6.188, 17.388], [7.807, 4.864, 19.429], [5.906, 10.474, 16.014], [5.144, 4.61, 22.025], [2.748, 7.198, 14.897], [1.534, 2.84, 19.382], [3.893, 10.715, 17.22], [4.029, 2.861, 21.737], [1.303, 9.859, 21.535], [8.952, 4.609, 23.544], [5.138, 1.108, 22.019], [7.776, 9.984, 15.361], [0.88, 9.672, 19.178], [1.26, 4.611, 23.499], [5.282, 0.93, 19.904], [9.277, 6.361, 21.735], [6.85, 4.265, 15.71], [8.657, 8.105, 17.032], [2.018, 5.52, 13.451], [9.235, 9.919, 18.627], [9.849, 0.72, 16.273], [3.309, 6.008, 10.815], [4.863, 8.952, 15.404], [5.113, 7.023, 12.567], [8.192, 2.784, 14.316], [6.344, 9.838, 17.821], [0.963, 6.854, 16.153], [2.16, 9.804, 15.241], [5.636, 3.448, 17.748], [10.665, 9.321, 12.208], [2.331, 1.637, 15.567], [0.178, 2.69, 14.866], [0.691, 5.105, 14.96]]}, "notes_on_the_results": {"known_limit": "Where our DFT code holds a lanthanide's 4f shell in the core, it uses pslibrary's PAW files with an added f projector. That projector was set by agreement with VASP, so a repeat in VASP isn't wholly independent. "}, "run_times": ["melt and quench of 2 cells with the learned potential PET-MAD, 64 runs (161 atoms): 2,515 to 6,656 s each on 4 vCPUs (AMD EPYC, Intel Xeon).", "r²SCAN relaxation in our DFT code, 128 runs (161 atoms): 128 to 1,848 s each on 16 vCPUs (AMD EPYC, Intel Xeon).", "HSE06 single point in our DFT code, 4 runs (161 atoms): 502 to 836 s each on 16 vCPUs (AMD EPYC, Intel Xeon)."]}